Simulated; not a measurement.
{"formula": "GeS", "space_group": "Pnma", "property": "the electronic and static permittivities, Born charges and optical vibrations at Γ", "method": {"name": "the dielectric response, starting from the crystal as relaxed in BLYP", "program": "our DFT code", "run_in": "BLYP", "as_run": ["Our DFT code calculated the response to a field and the vibrations at Γ by perturbation theory in BLYP, for the relaxed crystal."], "by_quantity": ["birefringence: BLYP, of the electrons alone, at long wavelengths; in size", "refractive index: BLYP, of the electrons alone, at long wavelengths"], "in_general": "Perturbation theory gives the electronic permittivity and, except in most magnets, the Born charges. Where it can't take the ground state's functional, another stands in. Harmonic vibrations give the ions' part. Against measurements, r²SCAN's electronic permittivity was typically 5% off (HSE06's 2%), at worst 31% high or 66% low, and the top frequency 3%. Across 120 crystals, r²SCAN's static permittivity was typically 4% off below 20, and 21% above. Our DFT code gives the electrons' response and force constants. A repeat uses VASP. Our own scripts take slopes where runs give only forces or Berry phases, impose symmetry and sum rules, find the modes, and apply Gonze and Lee's formulas."}, "notes": ["Our DFT code calculated the response to a field and the vibrations at Γ by perturbation theory in BLYP, for the relaxed crystal."], "caution": "Some of these results are doubtful; see the notes after them.", "structure": {"cell": {"a": 22.177, "b": 3.679, "c": 5.001}, "sites": [["Ge", "4c", 0.1906, 0.25, 0.1889], ["S", "4c", 0.2958, 0.25, 1.0143]], "relaxed_in": "BLYP", "starting_structure": "a measured one from the Crystallography Open Database"}, "values": {"electronic_permittivity": 3.56, "static_permittivity": 5.5, "refractive_index": 1.888, "birefringence": 0.83, "lowest_optical_vibration_at_Γ_in_cm⁻¹": 0, "highest_vibration_at_Γ_without_the_longitudinal_shift_in_cm⁻¹": 331, "highest_vibration_at_Γ_with_the_longitudinal_shift_in_cm⁻¹": 331}, "notes_on_the_results": {"notes": ["Electronic permittivity ε∞, with the ions held: 1.75 along a, 4.64 along b and 4.30 along c, with a mean of 3.56. Well below the gap and above the vibrations, the mean gives a refractive index of 1.888, and the birefringence is 0.830. Light that passes straight through the layers has indices of 2.073 and 2.154, which differ by 0.081.", "Born charges in e, as means over directions: Ge +1.66 (principal values +0.30, +2.19 and +2.49), S −1.66 (principal values −2.49, −2.34 and −0.15).", "Static permittivity, with the ions free and the cell held: 1.81 along a, 7.88 along b and 6.73 along c, with a mean of 5.47. For a field straight across the layers it is 1.81. Of the 1.91 that the ions add to the mean, 1.08 comes from the vibration at 204 cm⁻¹ (kinetic energy 69% S and 31% Ge), 0.47 from that at 265 cm⁻¹ (70% S and 30% Ge) and 0.19 from that at 96 cm⁻¹ (67% Ge and 33% S). The polar vibrations' mean frequency, weighted by what each adds and taken over inverse squares, is 182 cm⁻¹.", "Optical vibrations at Γ, without the longitudinal shift, run from 0 to 331 cm⁻¹, and number 21. The lowest one's kinetic energy is 69% Ge and 31% S, and the highest one's 73% S and 27% Ge. With the field that a long polar wave brings, the highest frequency in any direction is 331 cm⁻¹.", "The lowest frequency is too near zero to tell whether the crystal would distort, since for such a vibration a real one under 20 cm⁻¹ can't be told from an imaginary one."], "on_the_method": {"caveats": ["The lowest frequency is too near zero to tell whether the crystal would distort, since for such a vibration a real one under 20 cm⁻¹ can't be told from an imaginary one.", "Its layers, chains or molecules are all but unbound in this functional, so its volume probably depends on where the relaxation stopped."]}}, "run_times": {"this_calculation": ["Our DFT code, BLYP DFPT Γ-point phonons, permittivity and Born charges with their ground state (8 atoms, 36 k-points, 144-point k-mesh for the field's response in a reduced basis, cell with vacuum): 77 s on 16 vCPUs (Intel Xeon)."]}}